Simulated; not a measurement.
{"formula": "Bi4Ge3O12", "space_group": "I-43d", "property": "core-level binding energy in X-ray photoemission", "of": {"line": "Ge 3d5/2"}, "method": {"name": "HSE06 without the valence electrons' spin–orbit coupling, with a core electron taken out of one atom in a supercell of 38 atoms, and the valence electrons relaxed (ΔSCF)", "program": "dft", "known_error": "In our tests without moments, this calculation in HSE06 put 15 measured lines of elements past Ti too low by 0.4 to 2.8 eV, so only differences between one element's crystals should be set against measurements."}, "notes": ["The hole leaves the supercell charged. The DFT code adds 0.59 eV for its periodic images, with the electrons' permittivity of 4.2 that it gives in r²SCAN.", "Counted from the valence band's top, an energy tells as much of that top as of the atom's charge, and a spectrum that is counted from the Fermi level would lie higher.", "The energies are the calculation's own, with no measured line to set their scale. In the supercell, the DFT code's search for a lower state of the electrons was off. Satellites, vibrations and surfaces are left out.", "The remaining notes are on the crystal's structure and ground state.", "With spin–orbit coupling a gap in r²SCAN is usually too narrow, so it needn't be nearer the real one than the gap without."], "caution": "The crystal's structure or ground state is in some doubt; see the notes after the results.", "structure": {"cell": {"a": 10.543}, "sites": [["Bi", "16c", 0.0865, 0.0865, 0.0865], ["Ge", "12a", 0.375, 0, 0.25], ["O", "48e", 0.0383, 0.1237, 0.6804]], "relaxed_in": "r²SCAN", "starting_structure": "a measured one from the Crystallography Open Database"}, "values": {"binding_energy_from_the_valence_band_top_eV": 28.56, "counted_from": "the valence band's top"}, "ground_state": {"method": "r²SCAN", "program": "dft", "energy_above_hull_meV_per_atom": 0, "magnetic_order": "none"}, "notes_on_the_results": {"notes": ["The same calculation in plain r²SCAN gives 29.92 eV. Part of that difference is the core's own, and alike in all of the element's crystals.", "The remaining notes are on the crystal's structure and ground state.", "The ground state's band edges weren't searched for again with spin–orbit coupling, so its gap with that may be too wide.", "Without spin–orbit coupling, a wide gap in r²SCAN of an oxide of Bi is typically within about 10% of the measured edge of absorption."]}, "run_times": {"this_property": ["HSE06 single point (38 atoms, 2×2×2 k-mesh): 21 s on 16 vCPUs (AMD EPYC).", "r²SCAN DFPT permittivity and Born charges with their ground state (38 atoms, 3×3×3 k-mesh, 3×3×3 k-mesh for the density and further k-points of its own for the field's response): 25 s on 16 vCPUs (AMD EPYC).", "pydefect, image-charge correction: 2 s on 4 vCPUs (AMD EPYC).", "HSE06 ΔSCF core-level binding energy from a ground state and a spin-polarised core-hole run (38 atoms, 2×2×2 k-mesh): 3.2 min on 16 vCPUs (AMD EPYC).", "r²SCAN single point (38 atoms, 2×2×2 k-mesh): 21 s on 4 vCPUs (Intel Xeon).", "r²SCAN ΔSCF core-level binding energy from a ground state and a spin-polarised core-hole run (38 atoms, 2×2×2 k-mesh): 19 s on 16 vCPUs (AMD EPYC).", "Together these used 70 vCPU-minutes."]}}